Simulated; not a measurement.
{"formula": "TiTaCu2Si4", "space_group": "P4mm", "property": "plasma frequency and Fermi velocity", "method": {"name": "r²SCAN", "program": "The DFT code and BoltzTraP2 26.3.1", "known_error": "In our tests on 28 metals, its plasma frequencies missed the measured ones by 13% in the median and were mostly too high, most of all in the magnets Fe and FeSn, at 1.7 and 2.6 times the measured."}, "notes": ["BoltzTraP2 interpolated the bands from 440 irreducible k-points. The sums over the Fermi surface are at 300 K, without spin–orbit coupling. The plasma frequency is Drude's, unscreened. All electrons are taken to have one mean free path λ, which isn't calculated. Correlations that make electrons heavier are left out."], "values": {"plasma_frequency_eV": 3.04, "rms_fermi_velocity_1e5_m_per_s": 5.4, "resistivity_times_mean_free_path_1e-16_ohm_m2": 29.7, "lowest_plasma_frequency_eV": 1.55, "highest_plasma_frequency_eV": 3.56, "resistivity_times_mean_free_path_along_best_axis_1e-16_ohm_m2": 21.9, "resistivity_times_mean_free_path_along_worst_axis_1e-16_ohm_m2": 104}, "structure": {"cell": {"a": 3.559, "c": 8.665}, "sites": [["Ti", "1a", 0, 0, 0], ["Ta", "1b", 0.5, 0.5, 0.4562], ["Cu", "2c", 0.5, 0, 0.7352], ["Si", "1a", 0, 0, 0.5513], ["Si", "1b", 0.5, 0.5, 0.9213], ["Si", "2c", 0.5, 0, 0.2257]], "relaxed_in": "r²SCAN", "starting_structure": "a calculated one from the Open Quantum Materials Database"}, "ground_state": {"method": "r²SCAN", "program": "dft", "energy_above_hull_meV_per_atom": 0, "magnetic_order": "none"}, "notes_on_the_results": {"notes": ["The plasma frequency is 3.56 eV in the ab plane and 1.55 along c, with a root mean square of 3.04. On their own k-mesh, these sums have 0.17 states per eV and atom at the Fermi level.", "The resistivity times λ is 21.9 × 10⁻¹⁶ Ω m² in the ab plane and 104 along c, with a harmonic mean of 29.7."]}, "run_times": {"this_property": ["r²SCAN single point with band energies, 2 runs (8 atoms, 384 k-points): 15 s (bands at 75 k-points) and 17 s (bands at 192 k-points) on 4 vCPUs (AMD EPYC).", "r²SCAN single point with band energies, 3 runs (8 atoms, 384 k-points): from 12 s (bands at 440 k-points) to 16 s (bands at 320 k-points) on 16 vCPUs (AMD EPYC), summing to 41 s.", "BoltzTraP2, band interpolation and Boltzmann transport, 3 runs (8 atoms, 4 bands): from 3 s (75 irreducible k-points) to 4 s (440 irreducible k-points) on 4 vCPUs (Intel Xeon), summing to 10 s.", "Together these used 14 vCPU-minutes."]}}